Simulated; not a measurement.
{"formula": "MgRuBi", "space_group": "I4/mmm", "property": "electric field gradients and quadrupole couplings", "method": {"name": "r²SCAN", "program": "dft", "known_error": "In our tests on 74 crystals, 83 quadrupole couplings of various elements lay typically 10% from the measured ones, and within 25% four times in five, though small ones can be far off."}, "notes": ["The gradients are for atoms at rest. Vzz is the tensor's principal value of largest size. A coupling is the size of eQVzz/h, for the isotope's tabulated quadrupole moment Q (Stone, IAEA, INDC(NDS)-0833, 2021, and for Bi arXiv:2503.19488). The gradients are calculated with harder PAW data than usual, which can change the gradients at elements other than Bi by about a tenth.", "Spin–orbit coupling is left out, which can move the gradients at and beside Bi. In our tests it moved some heavy elements' by next to nothing, and Bi's in Bi₂Se₃ by over half."], "caution": "Some of these results are doubtful; see the notes after them.", "structure": {"cell": {"a": 4.416, "c": 12.718}, "sites": [["Mg", "4e", 0, 0, 0.1205], ["Ru", "4c", 0, 0.5, 0], ["Bi", "4e", 0, 0, 0.3626]], "relaxed_in": "r²SCAN", "starting_structure": "a calculated one from the Alexandria database"}, "values": {"sites": {"Mg": {"Vzz_1e21_V_per_m2": 0.2, "asymmetry": 0.0, "isotope": "25Mg", "quadrupole_coupling_size_MHz": 0.961, "highest_NQR_line_MHz": 0.288}, "Ru": {"Vzz_1e21_V_per_m2": -5.01, "asymmetry": 0.18, "isotope": "101Ru", "quadrupole_coupling_size_MHz": 55.7, "highest_NQR_line_MHz": 16.6}, "Bi": {"Vzz_1e21_V_per_m2": -28.0, "asymmetry": 0.0, "Vzz_axis": "along c (towards a neighbouring Mg)", "isotope": "209Bi", "quadrupole_coupling_size_MHz": 285, "highest_NQR_line_MHz": 47.6}}}, "ground_state": {"method": "r²SCAN", "program": "dft", "energy_above_hull_meV_per_atom": 41, "magnetic_order": "none"}, "notes_on_the_results": {"notes": ["By Löwdin's projections, Bi's p orbital along the axis of Vzz holds 1.32 electrons, and the two across it 1.22 each on average. These counts move charge from anions to cations, so they compare only between sites with like neighbours, and to about 0.03 electron. In our tests an imbalance of under 0.2 electron followed the gradient poorly.", "At Mg and Ru, a coarser mesh of k-points may change the gradient by up to a quarter, or by 0.04 × 10²¹ V/m² where it is small."]}, "run_times": {"this_property": ["r²SCAN single point with electric field gradients (6 atoms, 3,200 k-points, 800 eV cutoff): 20 s on 16 vCPUs (AMD EPYC).", "r²SCAN single point with electric field gradients (6 atoms, 1,600 k-points, 800 eV cutoff): 39 s on 4 vCPUs (AMD EPYC).", "r²SCAN single point (6 atoms, 800 k-points): 15 s on 4 vCPUs (AMD EPYC).", "Together these used 8.9 vCPU-minutes."]}}